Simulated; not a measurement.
{"formula": "BaTi4(PO4)6", "space_group": "R-3", "property": "relaxed structure and formation energy", "method": {"name": "r²SCAN", "program": "dft", "known_error": "On oxides and halides in our tests, it missed measured formation enthalpies by 0.07 eV per atom and volumes by 1% on average. Its competing phases and elements may have used any of our builds. Put on one zero, their energies agreed within 0.13 meV per atom in nine of ten, but about one magnetic run in fifty ended in another state."}, "notes": ["A learned potential took the relaxation's first steps, and DFT finished it. No distortion of lower symmetry was looked for, except any that an order of spins or orbitals brings, so the crystal may be unstable against one.", "The hull is built from a list of measured and predicted phases of these elements, in the same method. Most of those were relaxed by a learned potential and then loosely by DFT, which in a few left the potential's cell as it was.", "In our tests the cohesive energies of 22 transition metals missed by 0.4 eV per atom on average, and a compound carries its elements' errors in proportion.", "A label such as Ti1 counts that element's sites, in the structure's order.", "The formation energy is relative to bcc Ba, ω-Ti (lower in r²SCAN than its usual form), black P (measured enthalpies usually start from red P or else from white P, which lies higher) and O₂ molecules.", "Our list of phases has no other structure of this formula, so none was compared.", "In a wide-gap oxide of Ti, V, Nb, Ta, Mo or W, the gap in r²SCAN is typically 0 to 15% below the measured edge of absorption, by our tests."], "values": {"formation_energy_eV_per_atom": -2.854, "energy_above_hull_meV_per_atom": 0, "cohesive_energy_eV_per_atom": 5.98, "band_gap_eV": 3.35, "gap_is_direct": false, "least_direct_gap_eV": 3.38, "density_g_per_cm3": 3.23, "volume_Å3_per_atom": 13.21, "magnetic_order": "none", "dimensions_of_bonding": 3, "is_polar": false, "nearest_neighbours_Å": {"P–O": 1.53, "Ti–O": 1.88, "Ba–O": 2.7}, "neighbours": {"Ba": "12 O (6 at 2.70 and 6 at 3.31 Å)", "Ti1 and Ti2": "6 O at 1.88 to 2.01 Å [TiO₆ octahedron, angles 83 to 99°]", "P": "4 O at 1.53 Å", "O1": "1 P at 1.53 Å, 1 Ti at 2.01 Å (P–O–Ti 147°) and 1 Ba at 2.70 Å", "O2 and O3": "1 P at 1.53 Å and 1 Ti at 1.88 to 1.90 Å (P–O–Ti 152 to 154°)", "O4": "1 P at 1.53 Å, 1 Ti at 2.01 Å (P–O–Ti 139°) and 1 Ba at 3.31 Å"}, "shortest_distances_of_other_pairs_Å": {"Ba–Ti": 3.51, "Ba–P": 3.55}, "lowest_mixture_of_other_formulas": [{"formula": "Ti2O(PO4)2", "space_group": "C2/m", "share_of_atoms": 0.371, "formation_energy_eV_per_atom": -2.845, "structure_is_by_analogy": true}, {"formula": "BaTi(PO4)2", "space_group": "C2/m", "share_of_atoms": 0.343, "formation_energy_eV_per_atom": -2.97, "structure_is_from": "the Materials Project"}, {"formula": "TiP2O7", "space_group": "P2_1/c", "share_of_atoms": 0.286, "formation_energy_eV_per_atom": -2.691, "structure_is_by_analogy": true}], "energy_above_that_mixture_meV_per_atom": -10}, "structure": {"cell": {"a": 8.296, "c": 23.272}, "sites": [["Ba", "3a", 0, 0, 0], ["Ti", "6c", 0, 0, 0.151], ["Ti", "6c", 0, 0, 0.3521], ["P", "18f", 0.0002, 0.283, 0.7488], ["O", "18f", 0.0091, 0.1893, 0.0954], ["O", "18f", 0.0324, 0.8304, 0.1961], ["O", "18f", 0.0668, 0.2156, 0.3971], ["O", "18f", 0.0797, 0.2203, 0.6997]], "relaxed_in": "r²SCAN", "before_relaxation": {"source": "a calculated one from the Materials Cloud three-dimensional crystals database, as copied in the data set Massive Atomic Diversity", "space_group": "R-3", "cell": {"a": 8.342, "c": 23.22}, "sites": [["Ba", "3a", 0, 0, 0], ["Ti", "6c", 0, 0, 0.1508], ["Ti", "6c", 0, 0, 0.3529], ["P", "18f", 0.0008, 0.2826, 0.7487], ["O", "18f", 0.0045, 0.1854, 0.0952], ["O", "18f", 0.0325, 0.8317, 0.1958], ["O", "18f", 0.063, 0.2133, 0.3977], ["O", "18f", 0.0774, 0.2184, 0.6987]]}}, "notes_on_the_results": {"notes": ["Through its 12 O, Ba shares faces with 2 Ti, edges with 6 P, and corners with 6 Ti. Through its 6 O, Ti1 shares a face with 1 Ba, and corners with 6 P. Through its 6 O, Ti2 shares corners with 3 Ba and 6 P. Through its 4 O, P shares an edge with 1 Ba, and corners with 4 Ti.", "The relaxed crystal is itself among the listed phases, one built by analogy with a form of SrTi₄P₆O₂₄.", "No moments survive from a start with parallel spins.", "The band gap is indirect, from the zone-boundary point k = (0, 0.5, 1) to a point near k = (0, 0, 1.2). The least direct gap lies at a point near k = (0.32, −0.29, 0.82). Here k is in the reciprocal axes of the conventional cell."]}, "run_times": {"relaxation_and_ground_state": ["The learned potential PET-MAD, first guess at the structure, which DFT may not use (35 atoms): 14 s on 4 vCPUs (Intel Xeon).", "r²SCAN single point, 2 runs (35 atoms): 8 s (25 k-points, spin-polarised) and 12 s (98 k-points) on 16 vCPUs (AMD EPYC).", "r²SCAN relaxation (35 atoms, 25 k-points, 6 steps): 10 s on 16 vCPUs (AMD EPYC).", "r²SCAN single point with band energies, 3 runs (35 atoms, 25 k-points): from 9 s (bands at 15 k-points) to 12 s (bands at 44 k-points) on 16 vCPUs (AMD EPYC), summing to 32 s.", "Together these used 17 vCPU-minutes."]}}